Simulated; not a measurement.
{"formula": "C3HClS3", "space_group": "P2_1/c", "property": "band gap under pressure", "method": {"name": "r²SCAN+rVV10, from cells of slightly less and more volume with the shape and atoms relaxed, at 0 K", "program": "dft", "known_error": "In our tests of r²SCAN on nine mostly stiff crystals without moments, the gap's dE/d ln V was on average 1.0 eV from the measured one and its dE/dP 7 meV per GPa, though a soft crystal's error per GPa can be many times that."}, "notes": ["Its molecules, chains or layers are only weakly bound to one another, so the modulus, and any slope per GPa, is rough.", "The remaining notes are on the crystal's structure and ground state.", "In a crystal of molecules, the gap in r²SCAN+rVV10 was typically 35 to 45% narrower than by G₀W₀ in our tests."], "caution": "Some of these results are doubtful; see the notes after them.", "structure": {"cell": {"a": 3.94, "b": 10.646, "c": 13.51, "beta": 96.09}, "sites": [["C", "4e", 0.1101, 0.1516, 0.3932], ["C", "4e", 0.1176, 0.2046, 0.4838], ["C", "4e", 0.2068, 0.6353, 0.6353], ["H", "4e", 0.2196, 0.0617, 0.3771], ["S", "4e", 0.0768, 0.6499, 0.509], ["S", "4e", 0.0904, 0.7372, 0.2038], ["S", "4e", 0.415, 0.5115, 0.6844], ["Cl", "4e", 0.3035, 0.1385, 0.5921]], "relaxed_in": "r²SCAN+rVV10", "starting_structure": "a measured one from the Crystallography Open Database"}, "values": {"gap_slope_with_pressure_meV_per_GPa": -53.4, "gap_slope_with_log_volume_eV": 0.63, "least_direct_gap_slope_with_log_volume_eV": 0.06, "hydrostatic_bulk_modulus_GPa": 11.8}, "ground_state": {"method": "r²SCAN+rVV10", "program": "dft", "energy_above_hull_meV_per_atom": 301, "band_gap_eV": 2.36, "magnetic_order": "none"}, "notes_on_the_results": {"notes": ["With 2% less and more volume (steps of 0.02 in ln V), and the shape and atoms relaxed, the pressure changes by +0.25 and −0.22 GPa, which is a bulk modulus of 11.8 GPa. Each 1% of volume changes a by 0.45%, b by 0.31% and c by 0.28%, and the angles too.", "The r²SCAN+rVV10 gap changes by −14 meV when squeezed and by +12 meV when stretched, so dE/d ln V is 0.63 eV and dE/dP is −53.4 meV per GPa.", "The least direct gap changes by −1 meV when squeezed and by +2 meV when stretched, so its dE/d ln V is 0.06 eV and its dE/dP is −4.7 meV per GPa.", "A slope of under 1 eV in the volume is within the method's error, so even its sign is unsure.", "The remaining notes are on the crystal's structure and ground state.", "Its volume ends 6% smaller than in the measured structure from which it began. The calculation leaves out thermal and zero-point expansion."]}, "run_times": {"this_property": ["r²SCAN+rVV10 relaxation in a fixed cell, 9 runs (32 atoms, 84 k-points): from 14 s (2 steps) to 73 s (8 steps) on 16 vCPUs, summing to 5.8 min.", "r²SCAN+rVV10 single point with band energies, 3 runs (32 atoms, 20 k-points): from 12 s (bands at 61 k-points) to 12 s (bands at 60 k-points) on 16 vCPUs (AMD EPYC), summing to 36 s.", "Together these used 1.7 vCPU-hours."]}}